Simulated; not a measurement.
{"formula": "Tl2GaAlS4", "space_group": "I-4", "property": "effective masses", "method": {"name": "r²SCAN+rVV10 without spin–orbit coupling or phonons, as the bare bands' conductivity masses, averaged over each edge's carriers at 300 K", "program": "The DFT code and BoltzTraP2 26.3.1", "known_error": "Without spin–orbit coupling, masses in compounds of Tl, Pb, Bi, Po or At can be far off, and in our tests on two lead chalcogenides were about four times the measured ones or more."}, "notes": ["A carrier's mass is the harmonic mean over directions.", "The distance to the next band is the least at one k-point, among the states within 0.1 eV of the edge.", "Spin–orbit coupling on its heavy atoms can change the masses markedly.", "Coordinates of k are in the reciprocal axes of the conventional cell.", "The remaining notes are on the crystal's structure and ground state.", "The gap in r²SCAN+rVV10 is typically 20 to 30% too narrow, by our tests.", "With spin–orbit coupling a gap in r²SCAN+rVV10 is usually too narrow, so it needn't be nearer the real one than the gap without."], "structure": {"cell": {"a": 6.937, "c": 8.154}, "sites": [["Tl", "2a", 0, 0, 0], ["Tl", "2c", 0, 0.5, 0.25], ["Ga", "2b", 0, 0, 0.5], ["Al", "2d", 0, 0.5, 0.75], ["S", "8g", 0.1511, 0.2505, 0.6277]], "relaxed_in": "r²SCAN+rVV10", "starting_structure": "a calculated one from the Alexandria database"}, "values": {"electron_mass_mₑ": 0.43, "electron_masses_by_direction_mₑ": {"in the ab plane": 0.4, "along c": 0.51}, "electron_density_of_states_mass_mₑ": 1.1, "effective_density_of_conduction_states_at_300_K_per_cm3": 2.8e+19, "conduction_bottom_at": "near k = (0.53, 0.01, 0.01)", "distance_to_the_next_conduction_band_eV": 0.52, "hole_mass_mₑ": 0.62, "hole_masses_by_direction_mₑ": {"in the ab plane": 0.63, "along c": 0.61}, "hole_density_of_states_mass_mₑ": 0.95, "effective_density_of_valence_states_at_300_K_per_cm3": 2.3e+19, "valence_top_at": "near k = (0, 0, 0.73)", "distance_to_the_next_valence_band_eV": 0.5}, "ground_state": {"method": "r²SCAN+rVV10", "program": "dft", "energy_above_hull_meV_per_atom": 60, "magnetic_order": "none"}, "run_times": {"this_property": ["r²SCAN+rVV10 single point with band energies, 2 runs (8 atoms, 4×4×4 k-mesh): 10 s (bands at 1 k-point) and 13 s (bands at 46 k-points) on 4 vCPUs (Intel Xeon).", "r²SCAN+rVV10 single point with band energies, 5 runs (8 atoms, 4×4×4 k-mesh): from 10 s (bands at 256 k-points) to 33 s (bands at 320 k-points) on 16 vCPUs (Intel Xeon), summing to 83 s.", "BoltzTraP2, band interpolation and Boltzmann transport (8 atoms, 3 bands, 738 irreducible k-points): 21 s on 4 vCPUs (AMD EPYC).", "Together these used 25 vCPU-minutes."]}}